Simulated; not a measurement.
{"formula": "La5Ge3C", "space_group": "P6_3/mcm", "property": "electric field gradients and quadrupole couplings", "method": {"name": "r²SCAN", "program": "dft", "known_error": "In our tests on 74 crystals, 83 quadrupole couplings of various elements lay typically 10% from the measured ones, and within 25% four times in five, though small ones can be far off."}, "notes": ["The gradients are for atoms at rest. Vzz is the tensor's principal value of largest size. A coupling is the size of eQVzz/h, for the isotope's tabulated quadrupole moment Q (Stone, IAEA, INDC(NDS)-0833, 2021). A site's number counts its element's sites in the structure's order."], "caution": "Some of these results are doubtful; see the notes after them.", "structure": {"cell": {"a": 8.994, "c": 7.038}, "sites": [["La", "4d", "1/3", "2/3", 0], ["La", "6g", 0.2201, 0, 0.25], ["Ge", "6g", 0.5831, 0, 0.25], ["C", "2b", 0, 0, 0]], "relaxed_in": "r²SCAN", "starting_structure": "a guess, made by putting other elements into another crystal's structure, and relaxing or resizing it with learned potentials"}, "values": {"sites": {"La1": {"Vzz_1e21_V_per_m2": 1.3, "asymmetry": 0.0, "Vzz_axis": "along c (towards a neighbouring La)", "isotope": "139La", "quadrupole_coupling_size_MHz": 6.47, "highest_NQR_line_MHz": 1.39}, "La2": {"Vzz_1e21_V_per_m2": -10.4, "asymmetry": 0.33, "Vzz_axis": "at right angles to c", "isotope": "139La", "quadrupole_coupling_size_MHz": 51.7, "highest_NQR_line_MHz": 11.0}, "Ge": {"Vzz_1e21_V_per_m2": 10.2, "asymmetry": 0.17, "isotope": "73Ge", "quadrupole_coupling_size_MHz": 48.3, "highest_NQR_line_MHz": 8.04}, "C": {"Vzz_1e21_V_per_m2": -0.88, "asymmetry": 0.0}}}, "ground_state": {"method": "r²SCAN", "program": "dft", "energy_above_hull_meV_per_atom": 97, "magnetic_order": "none"}, "notes_on_the_results": {"notes": ["At Ge and C, a coarser mesh of k-points may change the gradient by up to a quarter, or by 0.04 × 10²¹ V/m² where it is small."]}, "run_times": {"this_property": ["r²SCAN single point with electric field gradients, 2 runs (18 atoms): 15 s (252 k-points) and 29 s (441 k-points) on 16 vCPUs (Intel Xeon)."]}}